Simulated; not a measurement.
{"formula": "W7Mo", "space_group": "Im-3m", "property": "orbital make-up of the electronic states", "method": {"name": "r²SCAN, with Löwdin's projections of the states", "program": "our DFT code", "known_error": "In our tests on 61 crystals, our DFT code and VASP agreed within 0.05 eV on a centre and 1 point on a share nine times in ten, but another choice of orbitals often changes a share by 10 to 60% of itself, and typically moves a centre by 0.1 eV, or by 0.3 for an early metal's d and 0.7 for a metal's p."}, "notes": ["Our DFT code projects the states on free atoms' orbitals, made orthogonal by Löwdin's method, and our own script averages over energy, so counts and shares are approximate.", "A shell's centre is the mean energy of the middle 80% of its filled states, over all its element's atoms, and its marks are the means around their 10% and 90% points. Its count includes its share of the bonds, so a formally empty shell has one too.", "Energies are from the Fermi level, and states are counted down to −17 eV. A shell may have gaps between its marks, so its centre is a mean and needn't be a level. Weight in a distant band can pull a mark far out, and the centre too.", "Densities of states are of both spins, and are converged to about 5%, except beside narrow peaks and in dips. Those at the Fermi level are averaged over about 0.1 eV, so beside a steep edge they take in its tail.", "The rest of the states lies in shells that aren't named, such as most elements' outer s, or in no orbital, as between the atoms. Most metals' empty p shells aren't projected on, so their neighbours' counts and shares take in part of that weight.", "These states are calculated without spin–orbit coupling, which would split W 5d."], "values": {"filled_shells": {"W 5d": {"electrons_per_atom": 4.9, "centre_eV": -3.22, "lower_mark_eV": -5.4, "upper_mark_eV": -1.3}, "Mo 4d": {"electrons_per_atom": 5.2, "centre_eV": -3.16, "lower_mark_eV": -5.4, "upper_mark_eV": -1.3}}, "states_at_the_fermi_level_per_eV_per_atom": 0.38, "mean_states_per_eV_per_atom_in_ranges_from_the_fermi_level": {"−1.5 to 0 eV": 0.45, "−0.3 to 0 eV": 0.4, "0 to 0.3 eV": 0.45, "0 to 1.5 eV": 0.68}, "shares_at_the_fermi_level_percent": {"W 5d": 73, "Mo 4d": 14, "the rest": 13}, "states_at_the_fermi_level_per_eV_per_atom_of_its_element": {"W 5d": 0.32, "Mo 4d": 0.41}}, "structure": {"cell": {"a": 6.336}, "sites": [["W", "6b", 0, 0.5, 0.5], ["W", "8c", 0.25, 0.25, 0.25], ["Mo", "2a", 0, 0, 0]], "relaxed_in": "r²SCAN", "starting_structure": "an ordered model of a disordered alloy, made by putting other elements into a structure from the Materials Project or the Crystallography Open Database and relaxing it with the learned potential PET-OMat"}, "ground_state": {"method": "r²SCAN", "program": "our DFT code", "energy_above_hull_meV_per_atom": 8, "magnetic_order": "none"}, "notes_on_the_results": {"notes": ["Within 1.5 eV of the Fermi level the density of states, per eV and atom and averaged over about 0.1 eV, is highest (0.96) at the upper end of that range. Within 1.5 eV of the Fermi level it is lowest (0.31) at −0.70 eV.", "The remaining notes are on the crystal's structure and ground state.", "The crystal lies 8 meV per atom above another structure of this formula, one from Alexandria in space group R-3m."]}, "run_times": {"this_property": ["Our DFT code, r²SCAN single point with density of states (8 atoms, 8×8×8 k-mesh, 15×15×15 k-mesh for the density of states): 14 s on 4 vCPUs (AMD EPYC)."]}}